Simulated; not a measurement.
{"formula": "TiGeSb", "space_group": "P4/nmm", "property": "electron–phonon coupling and superconductivity", "method": {"name": "Harmonic phonons and their coupling to the electrons by linear response in PBEsol, with spin–orbit coupling, and then the isotropic Eliashberg equations, with an assumed μ* of 0.13, the conventional value (arXiv:cond-mat/9604124), which we take at the phonons' root mean square energy", "program": "dft", "known_error": "In our tests on 11 heavy superconductors it gave 0.4 to 3.4 times the measured transition temperatures, and typically 0.8 times."}, "notes": ["The mesh of phonons stands for a supercell 11 Å wide. The electrons' smearing of 0.4 eV, with which the phonons were calculated, can hide a weak charge-density wave. For the sums over the Fermi surface, the phonons and their coupling were interpolated onto a much denser mesh.", "A transition temperature of zero means that none was found down to 0.1 K.", "It's in PBEsol since we don't run r²SCAN's linear response with spin–orbit coupling."], "caution": "Some of these results are doubtful; see the notes after them.", "structure": {"origin_choice": 2, "cell": {"a": 3.7, "c": 8.246}, "sites": [["Ti", "2c", 0.25, 0.25, 0.247], ["Ge", "2a", 0.75, 0.25, 0], ["Sb", "2c", 0.25, 0.25, 0.6161]], "relaxed_in": "r²SCAN", "starting_structure": "a measured one from the Crystallography Open Database"}, "values": {"electron_phonon_coupling_lambda": 0.29, "lambda_by_the_element_that_moves": {"Ti": 0.11, "Ge": 0.07, "Sb": 0.11}, "three_lowest_branches_share_of_lambda_percent": 23, "most_strongly_coupled_share_of_the_zone_that_gives_half_of_lambda_percent": 45, "superconducting_temperature_K": 0.0, "superconducting_temperature_at_other_mu_star_K": {"0.10": 0, "0.16": 0}, "superconducting_temperature_anisotropic_K": 0.0, "sommerfeld_coefficient_with_phonon_enhancement_mJ_per_K2_per_mol_of_formula_units": 3.9, "states_of_both_spins_at_fermi_level_per_eV_per_atom": 0.43, "plasma_energy_eV": 3.9, "root_mean_square_fermi_speed_1e6_m_per_s": 0.5, "coupling_weighted_logarithmic_mean_phonon_energy_meV": 20, "coupling_weighted_root_mean_square_phonon_energy_meV": 23, "lambda_times_mean_square_phonon_energy_meV2": 150, "phonon_energy_below_which_half_of_lambda_lies_meV": 19, "highest_phonon_energy_meV": 34}, "ground_state": {"method": "r²SCAN", "program": "dft", "energy_above_hull_meV_per_atom": 0, "magnetic_order": "none"}, "notes_on_the_results": {"notes": ["The values aren't for the structure given, but for the one to which it relaxes again in PBEsol without spin–orbit coupling, where its volume is 2.6% smaller.", "With an eighth of the points on the mesh for the Fermi surface, λ comes out within 1%. The full mesh's density of states is within 3% of the converged one. The phonons' own mesh wasn't refined. At q = (0.5, 0, 0), q = (0.5, 0, 0.5), q = (0.5, 0.5, 0) and q = (0.5, 0.5, 0.5) in the reciprocal axes of the cell that is given, where a distortion would double the primitive cell, the phonons are merely interpolated, so an instability there could be missed."]}, "run_times": {"this_property": ["PBEsol single point, 2 runs (6 atoms): 4 s (72 k-points) and 14 s (768 k-points) on 4 vCPUs (Intel Xeon).", "PBEsol relaxation (6 atoms, 300 k-points, 6 steps): 13 s on 4 vCPUs (Intel Xeon).", "PBEsol+SOC DFPT electron–phonon coupling with its ground state, Boltzmann resistivity and Eliashberg equations (6 atoms, 486 k-points, 18-point q-mesh, 9,216-point fine k- and q-mesh): 16 min on 60 vCPUs (AMD EPYC).", "Together these used 16 vCPU-hours."]}}